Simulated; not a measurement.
{"formula": "SbTeCl", "space_group": "P6_3mc", "property": "refractive index and optical absorption", "method": {"name": "r²SCAN with spin–orbit coupling, by independent particles, with the shift that would give HSE06's gap without the coupling, and without excitons, local fields or phonons", "program": "dft", "known_error": "In our tests it missed 15 measured gaps of compounds of Tl, Pb or Bi by 0.4 eV on average, mostly too low, and eight refractive indices were 4% too high."}, "notes": ["Each transition is smeared by 0.1 eV, which limits how well an onset is placed.", "Local fields would lower the index and the absorption most for light polarised perpendicular to its layers. In our tests on four layered semiconductors, that index less the one within the layers was 0.2 to 0.6 too high, so a large birefringence may be half the real one, and a small one many times too small or of the wrong sign.", "The onsets share the error of HSE06's gap. In our tests on 150 semiconductors to which it gave 1 to 4 eV, HSE06 missed the measured gap by 0.3 eV on average, and was up to about 1 eV too narrow in ionic ones.", "The remaining notes are on the crystal's structure and ground state.", "The gap in r²SCAN+rVV10 is typically 20 to 30% too narrow, by our tests.", "With spin–orbit coupling a gap in r²SCAN+rVV10 is usually too narrow, so it needn't be nearer the real one than the gap without."], "caution": "Some of these results are doubtful; see the notes after them.", "structure": {"cell": {"a": 4.148, "c": 12.564}, "sites": [["Sb", "2b", "1/3", "2/3", 0], ["Te", "2b", "1/3", "2/3", 0.3634], ["Cl", "2a", 0, 0, 0.1337]], "relaxed_in": "r²SCAN+rVV10", "starting_structure": "a calculated one from the Alexandria database"}, "values": {"refractive_index_at_long_wavelengths": 3.21, "electronic_permittivity": 10.3, "refractive_index_at_589_nm": 4.02, "refractive_index_at_589_nm_by_polarisation": {"across c": 4.3, "along c": 3.39}, "birefringence_at_long_wavelengths": 0.411, "birefringence_at_589_nm": 0.911, "abbe_number": null, "onset_of_direct_absorption_at_1_per_μm_eV": 1.45, "onset_above_band_gap_eV": 0.24, "onset_of_direct_absorption_at_10_per_μm_eV": 2.21, "direct_absorption_at_589_nm_per_μm": 6.9, "efficiency_of_an_ideal_solar_cell_0.5_μm_thick_by_direct_absorption_percent": 26.3}, "ground_state": {"method": "r²SCAN+rVV10", "program": "dft", "energy_above_hull_meV_per_atom": 4, "magnetic_order": "none"}, "notes_on_the_results": {"notes": ["Every transition is moved up by 0.28 eV, which without the coupling would make the least direct gap 1.47 eV, as in HSE06. The coupling narrows r²SCAN's least direct gap by 0.21 eV, to 0.97 eV, which the shift makes 1.25 eV. It narrows r²SCAN's band gap by 0.26 eV, and the same change turns the 1.47 eV in HSE06 into 1.21 eV.", "The polarisations' onsets lie close together: their spread, from where one reaches 1 per μm to where all do, is 0.08 eV.", "Up to 8 eV, the mean ε₂, smoothed by 0.1 eV, has peaks of 17 at 3.3 eV and 18 at 4.4 eV.", "Light of 589 nm lies above the direct gap, so the index there is the real part of a complex one, which we haven't tested and which can change fast with the wavelength. The mean index rises by 0.2745 from 656 to 486 nm, for an Abbe number of 11.0, which doesn't count, since the crystal absorbs at or near those wavelengths.", "Sunlight (AM1.5G) offers 39.4 mA/cm² above the band gap of 1.21 eV, of which a film 500 nm thick on a mirror, with no reflection at its front, absorbs 31.3. With only the radiative loss of a perfect absorber with that gap, a film's efficiency would be 26.3%.", "Without the coupling, by the same functional and shift, absorption would reach 1 per μm at 1.95 eV, which is 0.48 eV above its band gap of 1.47 eV; the spread between polarisations would be 0.51 eV; at 589 nm the absorption would be 1.9 per μm and the index 3.90; a film's efficiency would be 21.6%."]}, "run_times": {"this_property": ["r²SCAN single point, 2 runs (6 atoms): 6 s (72 k-points) and 9 s (243 k-points) on 4 vCPUs (Intel Xeon).", "r²SCAN single point with band energies, 2 runs (6 atoms, 72 k-points): 8 s (bands at 3 k-points) and 14 s (bands at 48 k-points) on 4 vCPUs (Intel Xeon).", "HSE06 single point with band energies (6 atoms, 147 k-points, bands at 2 k-points): 61 s on 16 vCPUs (Intel Xeon).", "r²SCAN+SOC single point with band energies (6 atoms, 72 k-points, with a search for the band edges over many further k-points): 6 s on 16 vCPUs (Intel Xeon).", "r²SCAN+SOC single point with independent-particle optics (6 atoms, 300 k-points, 19,200-point k-mesh for the optics, 144 bands): 12 min on 16 vCPUs (Intel Xeon).", "r²SCAN single point with independent-particle optics (6 atoms, 300 k-points, 19,200-point k-mesh for the optics, 72 bands): 2.2 min on 16 vCPUs (Intel Xeon).", "r²SCAN single point with independent-particle optics (6 atoms, 147 k-points, 72 bands, k·p interpolation between the k-points): 30 s on 4 vCPUs (Intel Xeon).", "Together these used 4.0 vCPU-hours."]}}